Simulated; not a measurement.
{"formula": "KScO2", "space_group": "P6_3/mmc", "property": "spin–orbit splittings at the band edges", "method": {"name": "r²SCAN with spin–orbit coupling", "program": "dft", "known_error": "In our tests on 11 semiconductors with no atom heavier than tellurium, r²SCAN's split-off energies were typically 5% under the measured ones (in Carrier and Wei, arXiv:cond-mat/0403409), while its gaps are usually too narrow, and its spin splittings have had only one test against measurement (Sakano et al., arXiv:1205.3005)."}, "notes": ["The bands, and so the gap, were made self-consistent with spin–orbit coupling, with no atom moved.", "The crystal has an inversion, which with time reversal keeps every level twofold, so no band's spins are split.", "The remaining notes are on the crystal's structure and ground state.", "The gap in r²SCAN is typically 20 to 30% too narrow, by our tests."], "structure": {"cell": {"a": 3.211, "c": 12.209}, "sites": [["K", "2c", "1/3", "2/3", 0.25], ["Sc", "2a", 0, 0, 0], ["O", "4f", "1/3", "2/3", 0.589]], "relaxed_in": "r²SCAN", "starting_structure": "a calculated one from the Open Quantum Materials Database"}, "values": {"r²SCAN_gap_without_the_coupling_eV": 4.3, "r²SCAN_gap_with_the_coupling_eV": 4.28, "valence_top_at": "Γ", "conduction_bottom_at": "M", "valence_spin_splitting_meV": 0, "valence_spin_splitting_coefficient_α_eV_Å": 0, "conduction_spin_splitting_meV": 0, "conduction_spin_splitting_coefficient_α_eV_Å": 0}, "ground_state": {"method": "r²SCAN", "program": "dft", "energy_above_hull_meV_per_atom": 0, "magnetic_order": "none"}, "notes_on_the_results": {"notes": ["Without the coupling, neither edge is a threefold level that lies clear of the other bands, so no split-off energy is given."]}, "run_times": {"this_property": ["r²SCAN+SOC single point with band energies (8 atoms, 98 k-points, with a search for the band edges over many further k-points): 7 s on 16 vCPUs (Intel Xeon)."]}}